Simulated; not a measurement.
{"title": "In(CH₃)₂* → InCH₃* + CH₃*, at two bonded surface atoms (In–CH₃ and As–In(CH₃)₂) on InAs(110)", "sort": "decomposition of an adsorbed fragment", "process": "epitaxy on InAs from the vapour, or its doping, pretreatment or contamination", "equation": "In(CH₃)₂* → InCH₃* + CH₃*", "surface": "InAs(110): unreconstructed, and the face of cleavage rather than the usual one of growth. It is clean but for the reacting site. The site is two bonded surface atoms (In and As), of which the first bears CH₃ and the second In(CH₃)₂. In the equation, * marks a group on the surface.", "series": [{"series": "decomposition of an adsorbed fragment, as the reaction changes (crystal: InAs; face: (110); cover of the other sites: none; site: two bonded surface atoms; group's atom: the anion; other atom's group: CH₃)", "what_changes": "the reaction", "here": "In(CH₃)₂* → InCH₃* + CH₃*, at two bonded surface atoms (In–CH₃ and As–In(CH₃)₂)"}, {"series": "decomposition of an adsorbed fragment, as the crystal changes (reaction: In(CH₃)₂* → InCH₃* + CH₃*; face: (110); cover of the other sites: none; site: two bonded surface atoms; group's atom: the anion; other atom's group: CH₃)", "what_changes": "the crystal", "here": "InAs, at two bonded surface atoms (In–CH₃ and As–In(CH₃)₂)"}], "method": {"slab": "The slab has 5 atomic layers, and was built at the bulk's r²SCAN+rVV10 lattice constants. Its lowest layer is held, as is the underside's ending of H. The top's reconstruction and cover were chosen, and weren't tested against others. For this record DFT relaxed all but the 24 held atoms of the slab's 85 (In₃₁As₃₀C₃H₂₁), in a periodic cell of 12.90 by 12.17 Å at 90° (1.57 nm²) that is 27.5 Å high.", "dft": "Plane-wave PAW DFT in our DFT code, with a cutoff of 510 eV (around which the plane waves fade out), a 2×2 mesh of k-points shifted from Γ by 0.5 and 0.5 of a step, Gaussian smearing of 0.02 eV and a dipole correction. Structures were converged on r²SCAN+rVV10's own forces, to 0.03 eV/Å unless a doubt says otherwise, by our optimiser, in which a learned potential only chooses the next point. Each energy is then a single point with a search for lower electronic states, magnetic ones included. The values in HSE06-D3(BJ), rev-vdW-DF2, RPBE and ωB97M-V are such single points on r²SCAN+rVV10's structures, and not those methods' own minima or saddles. RPBE has no dispersion term, so can put a state that dispersion binds, as it does a large adsorbed molecule, far too high.", "search": "Paths were searched with the potential PET-MAD (PET-MAD-S 1.6, learned from r²SCAN without spin), with D3(BJ) added. From 11 choices of reacting atoms it relaxed 99 poses with the bonds half made, tried to climb from 16 of them to saddles, and drove the bonds from 26 other starts, and found 7 paths, repeats included. The choices were of these sorts: the group's CH₃ moves to a surface In atom that is bonded to its site, and its In atom bonds to a surface In atom that is bonded to its site; the group's CH₃ moves to a surface In atom that is bonded to its site, and its In atom bonds to a surface As atom that is two bonds from its site; the group's CH₃ moves to a surface In atom that is three or more bonds from its site, and its In atom bonds to a surface In atom that is bonded to its site; the group's CH₃ moves to a surface In atom that is three or more bonds from its site, and its In atom bonds to a surface As atom that is two bonds from its site; the group's CH₃ moves to a surface As atom that is two bonds from its site, and its In atom bonds to a surface In atom that is bonded to its site. 3 of the lowest paths were then tried in DFT. The record gives one that runs downhill from the gas if there is one, and otherwise the lowest, preferring those without side reactions. Each saddle has a negative curvature in DFT, and was followed down on both sides. A lower path, or another reaction altogether, may exist.", "zero_point_terms": "They are harmonic, from the vibrations of 17 atoms at and around the reacting bonds, with all the others held. Each is for r²SCAN+rVV10's own states, and needn't suit a method whose value is between others.", "warnings": "The optimiser's points go through the program's interface for dynamics, which can warn of a trajectory's energy whenever the search jumps to an unrelated structure. A real change of electronic state at a given structure shows against its single point, and is then listed as a doubt."}, "known_errors": ["This sort of step missed our check against measurements. Against a barrier that we estimated from the measured lifetime of SiH₃ on Si(001) and an assumed prefactor, with zero-point terms added and the lowest of our mechanisms, r²SCAN+rVV10 was 0.34 eV too low (36% of its size). On the same structures the error was 0.34 eV (37%) in HSE06-D3(BJ), 0.53 eV (56%) in rev-vdW-DF2, 0.40 eV (43%) in RPBE.", "In 94 random steps of this kind, a second search with two to four times the tries found a path more than 0.1 eV lower, or one with no barrier, in 6, where barriers averaged 1.0 eV. Six slower ones hadn't ended, and neither search can find a mechanism that wasn't among its routes.", "On our structures, mostly of non-metals, VASP's single points repeated 133 of r²SCAN+rVV10's barriers to 0.008 eV on average (1% of their mean size), and 159 reaction energies to 0.012 eV (1%). A finer k-mesh moved such values by under 0.01 eV on average (under 1%), and by 0.17 eV at most.", "Energies are electronic ones, extrapolated to no smearing, with no zero-point, thermal or entropy terms and no spin–orbit coupling. They hold for this slab and coverage, and the slab's size wasn't varied for this case."], "reacting_bonds": {"site_and_mechanism": "the group's CH₃ moves to a surface In atom that is three or more bonds from its site, and its In atom bonds to a surface In atom that is bonded to its site", "bonds_to_break": ["In77–C78"]}, "outcome": "One saddle was found on the path.", "values": [{"quantity": "barrier", "definition": "The energy of the saddle less that of the surface before the step.", "eV": {"r²SCAN+rVV10": 0.62, "HSE06-D3(BJ)": 0.69, "rev-vdW-DF2": 0.58, "RPBE": 0.65, "ωB97M-V": 0.75}, "agreement": "The slab's 4 methods with dispersion span 0.17 eV, or 27% of r²SCAN+rVV10's value.", "zero_point_term_to_add_eV": {"r²SCAN+rVV10": -0.01}}, {"quantity": "reverse barrier", "definition": "The energy of the saddle less that of the path's end.", "eV": {"HSE06-D3(BJ)": 0.28, "rev-vdW-DF2": 0.29, "RPBE": 0.39, "ωB97M-V": 0.17}, "zero_point_term_to_add_eV": {"r²SCAN+rVV10": -0.01}}, {"quantity": "reaction energy", "definition": "The energy of the path's end less that of the surface before the step. It's negative where the step releases energy. The product is the minimum in which this path ends, and may not be the lowest.", "eV": {"HSE06-D3(BJ)": 0.41, "rev-vdW-DF2": 0.3, "RPBE": 0.25, "ωB97M-V": 0.59}, "zero_point_term_to_add_eV": {"r²SCAN+rVV10": 0.0}}, {"quantity": "reaction energy to the lowest product found", "definition": "The same equation's energy, to the lowest product of a separate search over sites and conformers, which a learned potential proposed and DFT relaxed. No path to that product was calculated. This case's series take this value. Its route or site, before it relaxed: the group's CH₃ moves to a surface In atom that is bonded to its site, and its In atom bonds to a surface As atom that is two bonds from its site. In it As5 is bonded to In17, In9, In77 and In8; In7 is bonded to C82, As6, As19 and As4; In77 is bonded to C78, As4, As5 and As14; C82 is bonded to H84, H85, H83 and In7.", "eV": {"r²SCAN+rVV10": 0.13, "HSE06-D3(BJ)": 0.16, "rev-vdW-DF2": 0.12, "RPBE": 0.1, "ωB97M-V": 0.32}, "agreement": "The slab's 4 methods with dispersion agree on the sign, and span 0.20 eV, or 154% of r²SCAN+rVV10's value. RPBE, without dispersion, has the same sign as r²SCAN+rVV10."}], "rate_constants": {"about": "log₁₀ of rates in s⁻¹ over one saddle at one site, by harmonic transition-state theory. Each takes its method's energies, and r²SCAN+rVV10's quantum vibrations of the atoms that the zero-point terms cover, with those under 50 cm⁻¹ raised to that. The spread is that of the methods with dispersion. It isn't the whole error, since tunnelling, other paths, anharmonic motion and the other atoms' entropy are left out. None is given where a barrier is too low for the theory, or from a molecule that the method binds by under 3kT. They haven't been checked against measurements, and aren't rates of growth or etching.", "tables": [{"of": "From the surface before the step over the saddle.", "rates": [{"celsius": 400, "log10_per_second": {"r²SCAN+rVV10": 7.5, "HSE06-D3(BJ)": 6.9, "rev-vdW-DF2": 7.7, "RPBE": 7.3, "ωB97M-V": 6.5}, "spread_in_decades": 1.2}, {"celsius": 550, "log10_per_second": {"r²SCAN+rVV10": 8.3, "HSE06-D3(BJ)": 7.9, "rev-vdW-DF2": 8.5, "RPBE": 8.2, "ωB97M-V": 7.5}, "spread_in_decades": 1.0}, {"celsius": 700, "log10_per_second": {"r²SCAN+rVV10": 8.9, "HSE06-D3(BJ)": 8.5, "rev-vdW-DF2": 9.1, "RPBE": 8.8, "ωB97M-V": 8.2}, "spread_in_decades": 0.9}]}, {"of": "Backwards from the path's end over the saddle.", "rates": [{"celsius": 400, "log10_per_second": {"r²SCAN+rVV10": 9.9, "HSE06-D3(BJ)": 9.7, "rev-vdW-DF2": 9.6, "RPBE": 8.9, "ωB97M-V": 10.5}, "spread_in_decades": 0.9}, {"celsius": 550, "log10_per_second": {"r²SCAN+rVV10": 10.2, "HSE06-D3(BJ)": 10.0, "rev-vdW-DF2": 10.0, "RPBE": 9.4, "ωB97M-V": 10.8}, "spread_in_decades": 0.8}, {"celsius": 700, "log10_per_second": {"r²SCAN+rVV10": 10.4, "HSE06-D3(BJ)": 10.3, "rev-vdW-DF2": 10.3, "RPBE": 9.8, "ωB97M-V": 10.9}, "spread_in_decades": 0.6}]}]}, "states": {"about": "All of these are r²SCAN+rVV10's, unless a key names another method. An atom's number is its place in the cell, and a bonded neighbour is any atom within about 1.3 times the sum of the covalent radii, which at a saddle can be a mere contact. Energies count from the surface before the step, with any arriving gas far away. An imaginary wavenumber is from DFT's curvature along a direction that the optimiser's model gave, so its size is a lower limit. A slab's gap and edges are those of the whole thin slab at its k-points, surface states and underside included, so they aren't the material's own. Those points omit Γ, so they can overstate even the slab's gap, and serve only to compare states. The dipole is the whole cell's, and is positive where its positive end is on top.", "in_order": [{"state": "the surface before the step", "is": "a minimum", "energy_eV": 0.0, "lengths_Å": {"C78–In2": 3.27, "In77–In7": 4.35, "In77–C78": 2.17}, "bonded_neighbours_Å": {"In2": "As11 2.60, As14 2.61, As10 2.61", "In7": "As6 2.57, As19 2.60, As4 2.62", "In77": "C82 2.16, C78 2.17, As4 2.61", "C78": "H80 1.09, H81 1.09, H79 1.09, In77 2.17"}, "bader_charges_e": {"In2": 0.76, "In7": 0.76, "In77": 1.1, "C78": -0.4}, "gap_eV": {"r²SCAN+rVV10": 1.83, "HSE06-D3(BJ)": 2.18}, "band_edges_from_the_vacuum_eV": {"r²SCAN+rVV10": {"highest_filled": -5.02, "lowest_empty": -3.18}, "HSE06-D3(BJ)": {"highest_filled": -5.2, "lowest_empty": -3.01}}, "dipole_e_Å": 0.41}, {"state": "the path's start", "is": "a minimum", "energy_eV": 0.0, "lengths_Å": {"C78–In2": 3.34, "In77–In7": 4.34, "In77–C78": 2.17}}, {"state": "the saddle", "is": "a saddle", "energy_eV": 0.62, "lengths_Å": {"C78–In2": 2.27, "In77–In7": 4.01, "In77–C78": 2.77}, "angles_deg": {"In77–C78–In2": 89, "C78–In77–In7": 141}, "imaginary_wavenumber_per_cm": 44, "bonded_neighbours_Å": {"In2": "C78 2.27, As14 2.65, As10 2.66, As11 2.69", "In7": "As6 2.56, As19 2.58, As4 2.65", "In77": "C82 2.15, As4 2.55", "C78": "H80 1.09, H81 1.10, H79 1.10, In2 2.27"}, "bader_charges_e": {"In2": 0.88, "In7": 0.74, "In77": 1.02, "C78": -0.46}, "gap_eV": {"r²SCAN+rVV10": 1.51, "HSE06-D3(BJ)": 1.86}, "dipole_e_Å": 0.42}, {"state": "the path's end", "is": "a minimum", "lengths_Å": {"C78–In2": 2.19, "In77–In7": 3.44, "In77–C78": 4.45}, "bonded_neighbours_Å": {"In2": "C78 2.19, As11 2.68, As10 2.68, As14 2.70", "In7": "As19 2.52, As4 2.60, As6 2.60", "In77": "C82 2.17, As4 2.64, As6 2.78, As13 3.06", "C78": "H81 1.09, H80 1.09, H79 1.09, In2 2.19"}, "bader_charges_e": {"In2": 0.94, "In7": 0.75, "In77": 0.99, "C78": -0.37}, "gap_eV": {"r²SCAN+rVV10": 1.4, "HSE06-D3(BJ)": 1.73}, "dipole_e_Å": 0.25, "other_bonds_since_the_reactants": "As6–In77 and As13–In77 formed"}]}, "structures": {"about": "Positions in Å of the reacting groups and the atoms that hold them, with the vacuum along +z. The slab is periodic in its plane, so two bonded atoms may be printed a cell apart. The minima and saddles are r²SCAN+rVV10's.", "the path's start": "In2 4.32 -0.53 15.57; As4 2.22 4.47 15.98; As6 -2.20 4.20 16.29; In7 -0.14 5.54 15.55; As10 2.15 -1.78 16.29; As11 6.47 -1.83 16.26; As13 0.01 1.44 13.84; As14 4.32 1.43 13.85; As19 0.02 7.52 13.88; In77 2.07 2.32 17.46; C78 3.99 1.59 18.13; H79 4.30 2.19 18.99; H80 3.93 0.54 18.44; H81 4.76 1.72 17.36; C82 0.13 1.59 18.09", "the saddle": "In2 4.13 -0.13 16.00; As4 2.23 4.47 15.80; As6 -2.17 4.19 16.30; In7 -0.16 5.56 15.46; As10 2.11 -1.84 16.27; As11 6.28 -1.71 16.30; As13 0.07 1.44 13.97; As14 4.32 1.38 13.82; As19 0.01 7.56 13.84; In77 1.59 2.24 16.84; C78 4.05 1.33 17.75; H79 4.00 2.41 17.59; H80 3.43 1.01 18.59; H81 5.09 1.17 18.06; C82 0.52 1.13 18.35", "the path's end": "In2 4.27 -0.20 16.17; As4 2.04 4.38 16.02; As6 -2.00 4.38 16.07; In7 0.01 5.83 15.28; As10 2.19 -1.88 16.29; As11 6.39 -1.83 16.31; As13 0.03 1.42 13.97; As14 4.30 1.34 13.95; As19 0.05 7.73 13.63; In77 0.12 2.71 16.74; C78 4.16 1.20 17.85; H79 3.53 2.05 17.58; H80 3.73 0.69 18.71; H81 5.15 1.56 18.10; C82 -0.12 1.23 18.30"}, "run_times": ["relaxations with the learned potential PET-MAD and D3(BJ) (85 atoms): 158 s on 8 vCPUs (AMD EPYC).", "search for the step's paths with the learned potential PET-MAD and D3(BJ) (85 atoms): 3,697 s on 16 vCPUs (Intel Xeon).", "r²SCAN+rVV10 relaxation in our DFT code, with the learned potential PET-MAD choosing the steps, 4 runs (85 atoms): 102 to 408 s each on 16 vCPUs (AMD EPYC, Intel Xeon).", "r²SCAN+rVV10 single point in our DFT code, with a search for lower electronic states, 7 runs (85 atoms): 159 to 346 s each on 16 vCPUs (AMD EPYC, Intel Xeon, Intel Xeon 6975P-C).", "r²SCAN+rVV10 search for saddles and their ends in our DFT code, with the learned potential PET-MAD choosing the steps (85 atoms): 2,408 s on 16 vCPUs (Intel Xeon).", "rev-vdW-DF2 single point in our DFT code, with a search for lower electronic states, 2 runs (85 atoms): 151 to 169 s each on 16 vCPUs (Intel Xeon 6975P-C).", "RPBE single point in our DFT code, with a search for lower electronic states, 2 runs (85 atoms): 142 to 303 s each on 16 vCPUs (Intel Xeon 6975P-C, Intel Xeon Platinum 8259CL).", "HSE06-D3(BJ) single point in our DFT code, with a search for lower electronic states, 2 runs (85 atoms): 32 to 33 s each on one H100.", "ωB97M-V single point in our DFT code, with a search for lower electronic states, 2 runs (85 atoms): 87 to 89 s each on one H100.", "rev-vdW-DF2 single points on 2 structures in our DFT code, with a search for lower electronic states (85 atoms): 291 s on 16 vCPUs (Intel Xeon).", "RPBE single points on 2 structures in our DFT code, with a search for lower electronic states (85 atoms): 387 s on 16 vCPUs (Intel Xeon 6975P-C).", "HSE06-D3(BJ) single points on 2 structures in our DFT code, with a search for lower electronic states (85 atoms): 57 s on one H100.", "ωB97M-V single points on 2 structures in our DFT code, with a search for lower electronic states (85 atoms): 173 s on one H100.", "r²SCAN+rVV10 force constants by finite differences in our DFT code, 3 runs (85 atoms): 3,045 to 5,424 s each on 16 vCPUs (Intel Xeon, Intel Xeon 6975P-C).", "search for the lowest product with the learned potential PET-MAD and D3(BJ) (85 atoms): 392 s on 16 vCPUs (AMD EPYC)."]}